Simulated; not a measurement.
{"formula": "TlVCl6", "space_group": "R-3", "property": "relaxed structure and formation energy", "method": {"name": "r²SCAN+rVV10", "program": "our DFT code"}, "notes": ["A learned potential took the relaxation's first steps, and DFT finished it. No distortion of lower symmetry was looked for, except any that an order of spins or orbitals brings, so the crystal may be unstable against one.", "The values with spin–orbit coupling rest on a further run, with no atom moved. All the others leave it out. In our tests on six compounds, our DFT code and VASP differed by 0.01 eV per atom on average in the coupling's effect on the formation energy.", "The hull is built from a list of measured and predicted phases of these elements, in the same method. Most of those were relaxed by a learned potential and then loosely by DFT, which in a few left the potential's cell as it was.", "In our tests the cohesive energies of 22 transition metals missed by 0.4 eV per atom on average, and a compound carries its elements' errors in proportion.", "Without spin–orbit coupling, which lowers free atoms of Tl, Pb, Bi and Po, the cohesive energy is too high.", "The formation energy is relative to hcp Tl, bcc V and Cl₂ molecules.", "Our list of phases has no other structure of this formula, so none was compared."], "caution": "Some of these results are doubtful; see the notes after them.", "structure": {"cell": {"a": 9.052, "c": 8.116}, "sites": [["Tl", "3a", 0, 0, 0], ["V", "3b", 0, 0, 0.5], ["Cl", "18f", 0.0529, 0.2242, 0.6623]], "relaxed_in": "r²SCAN+rVV10", "before_relaxation": {"source": "a calculated one from the Alexandria database", "space_group": "P-1", "cell": {"a": 6.009, "b": 6.32, "c": 7.582, "alpha": 68.48, "beta": 68.17, "gamma": 89.8}, "sites": [["Tl", "1a", 0, 0, 0], ["V", "1g", 0, 0.5, 0.5], ["Cl", "2i", 0.1213, 0.553, 0.7342], ["Cl", "2i", 0.2175, 0.2059, 0.5036], ["Cl", "2i", 0.3313, 0.7543, 0.2335]]}}, "values": {"formation_energy_eV_per_atom": -1.277, "energy_above_hull_meV_per_atom": 45, "cohesive_energy_eV_per_atom": 3.17, "band_gap_eV": 0.94, "gap_is_direct": false, "least_direct_gap_eV": 1.09, "density_g_per_cm3": 4.05, "volume_Å3_per_atom": 24.0, "magnetic_order": "none", "formation_energy_with_spin_orbit_eV_per_atom": -1.253, "band_gap_with_spin_orbit_eV": 0.93, "least_direct_gap_with_spin_orbit_eV": 1.08, "dimensions_of_bonding": 3, "is_polar": false, "nearest_neighbours_Å": {"V–Cl": 2.26, "Tl–Cl": 3.3}, "neighbours": {"Tl": "12 Cl (6 at 3.30 and 6 at 3.51 Å) [TlCl₁₂ cuboctahedron]", "V": "6 Cl at 2.26 Å [VCl₆ octahedron]", "Cl": "1 V at 2.26 Å and 2 Tl at 3.30 and 3.51 Å"}, "lowest_mixture_of_other_formulas": [{"formula": "VCl4", "space_group": "P2/m", "share_of_atoms": 0.469, "formation_energy_eV_per_atom": -1.46, "structure_is_by_analogy": true}, {"formula": "Tl2VCl6", "space_group": "P2_1/c", "share_of_atoms": 0.281, "formation_energy_eV_per_atom": -1.432, "structure_is_from": "Alexandria"}, {"formula": "TlCl3", "space_group": "C2/m", "share_of_atoms": 0.25, "formation_energy_eV_per_atom": -0.939, "structure_is_from": "the Materials Project"}], "energy_above_that_mixture_meV_per_atom": 45}, "notes_on_the_results": {"notes": ["The crystal's relaxation moved far from the starting structure.", "The crystal's relaxation began in space group P-1 with 8 atoms in the primitive cell, and ended within 0.03 Å of the higher symmetry of space group R-3.", "Through its 12 Cl, Tl shares faces with 2 V, edges with 6 Tl, and corners with 6 V. Through its 6 Cl, V shares faces with 2 Tl, and corners with 6 Tl.", "The crystal's strongest bonds, judged by their lengths, formed chains before its relaxation, and now form a three-dimensional network. A bond that joins them, Tl–Cl, has shortened from 3.80 to 3.51 Å.", "No lower state came from starting with parallel spins.", "The band gap is indirect, from a point near k = (0, 0.04, 0.46) to the zone-boundary point k = (0, 1, 0.5). The least direct gap lies at a point near k = (0.35, −0.2, 0.47). Here k is in the reciprocal axes of the conventional cell.", "At its size, the gap in r²SCAN+rVV10 is typically 20 to 40% too narrow, by our tests, and can be under half the real one."], "on_the_method": {"known_error": "On compounds with a large volume per atom in our tests, it missed measured formation enthalpies by 0.06 eV per atom and volumes by 1.7% on average. Its competing phases and elements may have used any of our builds. Put on one zero, their energies agreed within 0.13 meV per atom in nine of ten, but about one magnetic run in fifty ended in another state."}}, "run_times": {"relaxation_and_ground_state": ["The learned potential PET-OMat, first guess at the structure, which DFT may not use (8 atoms): 12 s on 4 vCPUs (AMD EPYC).", "Our DFT code, r²SCAN+rVV10 single point, 3 runs (8 atoms): from 7 s (75 k-points) to 21 s (36 k-points, spin-polarised) on 4 vCPUs (Intel Xeon), summing to 37 s.", "Our DFT code, r²SCAN+rVV10 single point, 2 runs (8 atoms): 6 s (75 k-points, spin-polarised, light settings) and 10 s (288 k-points) on 16 vCPUs (Intel Xeon).", "Our DFT code, r²SCAN+rVV10 relaxation, 3 runs (8 atoms): from 4 s (120 k-points, 2 steps) to 16 s (240 k-points, 2 steps) on 16 vCPUs (Intel Xeon), summing to 32 s.", "Our DFT code, r²SCAN+rVV10 single point with band energies, 3 runs (8 atoms, 128 k-points): from 11 s (bands at 68 k-points) to 19 s (bands at 60 k-points) on 16 vCPUs (Intel Xeon), summing to 44 s.", "Our DFT code, r²SCAN+rVV10+SOC single point with band energies (8 atoms, 75 k-points, bands at 13 k-points): 9 s on 16 vCPUs (Intel Xeon).", "Together these used 30 vCPU-minutes."]}}